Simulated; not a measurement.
{"formula": "MgSiO3", "space_group": "R-3", "property": "refractive index and optical absorption", "method": {"name": "r²SCAN by independent particles, moved to HSE06's gap, without excitons, local fields, phonons or spin–orbit coupling", "program": "dft", "known_error": "In our tests on 54 crystals with direct gaps over 1.2 eV, it missed the refractive index measured below the gap by 3% on average, while Abbe numbers were about a quarter too high, and absorption near the edge was often only half the measured."}, "notes": ["The onsets share the error of HSE06's gap. In our tests on 19 crystals other than halides to which it gave over 6 eV, HSE06 missed the measured gap, mostly an edge of absorption, by 0.65 eV on average, and was usually too narrow.", "The remaining notes are on the crystal's structure and ground state.", "The gap in r²SCAN is typically 20 to 30% too narrow, by our tests."], "structure": {"cell": {"a": 4.731, "c": 13.562}, "sites": [["Mg", "6c", 0, 0, 0.1404], ["Si", "6c", 0, 0, 0.3422], ["O", "18f", 0.0113, 0.3807, 0.9264]], "relaxed_in": "r²SCAN", "starting_structure": "a calculated one from the Materials Project"}, "values": {"refractive_index_at_long_wavelengths": 1.7, "electronic_permittivity": 2.88, "refractive_index_at_589_nm": 1.71, "refractive_index_at_589_nm_by_polarisation": {"across c": 1.71, "along c": 1.7}, "birefringence_at_long_wavelengths": 0.011, "birefringence_at_589_nm": 0.011, "abbe_number": 95, "onset_of_direct_absorption_at_1_per_μm_eV": 8.27, "onset_above_band_gap_eV": 0.13, "onset_of_direct_absorption_at_10_per_μm_eV": 8.81, "direct_absorption_at_589_nm_per_μm": 0, "efficiency_of_an_ideal_solar_cell_0.5_μm_thick_by_direct_absorption_percent": 0.0}, "measured": ["Measured on MgSiO3 (Pbca): electronic permittivity 2.69 (along b, 60 K, polarised infrared reflectance).", "Measured on MgSiO3 (Pbca): electronic permittivity 2.66 (along c, 60 K, polarised infrared reflectance).", "Measured on MgSiO3 (clinoenstatite): refractive index 1.66 (at 589 nm, single listed index).", "Measured on MgSiO3 (phase not stated): refractive index 1.65 (at 589 nm).", "Measured on MgSiO3 (clinoenstatite, P21/c): refractive index 1.654 (at 589 nm).", "Measured on MgSiO3 (clinoenstatite): refractive index 1.654 (at 589 nm, single value for biaxial crystal).", "Measured on MgSiO3 (clinoenstatite, P21/c): refractive index 1.66 (at 589 nm).", "Measured on MgSiO3 (enstatite): refractive index 1.65 (approximate average index).", "Measured on MgSiO3 (enstatite, Pbca): size of the birefringence 0.01 (at 589 nm).", "Measured on MgSiO3 (enstatite, Pbca): size of the birefringence 0.009 (single crystal, at 589 nm, natural mineral, gamma minus alpha).", "Measured on MgSiO3 (enstatite, Pbca): size of the birefringence 0.009 (single crystal, at 589 nm, natural gem mineral)."], "ground_state": {"method": "r²SCAN", "program": "dft", "energy_above_hull_meV_per_atom": 109, "magnetic_order": "none"}, "notes_on_the_results": {"notes": ["Every transition is moved up by 1.03 eV, which makes the least direct gap 8.25 eV, as in HSE06. The band gap in HSE06 is 8.14 eV, and without phonons nothing is absorbed between the two.", "The transition across r²SCAN's least direct gap, at Γ, is allowed: its Kane energy 2|p|²/m is 4.46 eV, as a mean over polarisations (0.00 across c and 13 along c). Another strong transition lies only 0.09 eV higher, and isn't counted.", "The polarisations' onsets lie close together: their spread, from where one reaches 1 per μm to where all do, is 0.08 eV.", "Up to 15 eV, the mean ε₂, smoothed, has a peak of 4.5 at 13.7 eV.", "The remaining notes are on the crystal's structure and ground state.", "The crystal lies 109 meV per atom above another structure of this formula, a measured one (COD 1548551) in space group P2_1/c."]}, "run_times": {"this_property": ["HSE06 single point with band energies (10 atoms, 4×4×4 k-mesh, bands at 1 k-point): 7 s on 16 vCPUs (AMD EPYC).", "r²SCAN single point with independent-particle optics, 2 runs (10 atoms, 200 k-points): 6 s (1 k-point for the optics, 19 empty bands) and 2.5 min (26 empty bands) on 4 vCPUs (AMD EPYC).", "Together these used 12 vCPU-minutes."]}}